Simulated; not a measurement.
{"formula": "LiTi2O4", "space_group": "Fd-3m", "property": "relaxed structure and ground state", "method": {"name": "optB88-vdW", "program": "VASP 6.6.1", "in_general": "The crystal is relaxed with density functional theory in VASP, a plane-wave PAW code, using optB88-vdW, a nonlocal van der Waals functional, with spin. DFT starts from a learned potential's guess (PET-MAD or PET-OMat) where that lies near the starting structure, and from the starting structure too where the guess goes far. A few collinear magnetic orders are tried wherever a moment survives, and the relaxation keeps the starting symmetry unless such an order lowers it. All this is at 0 K, for perfectly ordered crystals, without zero-point energy, spin–orbit coupling or a Hubbard U. VASP gives the energies, forces and stresses, and our own optimiser moves the atoms and the cell, with the stress corrected for the finite cutoff."}, "structure": {"origin_choice": 2, "cell": {"a": 8.408}, "sites": [["Li", "8a", 0.125, 0.125, 0.125], ["Ti", "16d", 0.5, 0.5, 0.5], ["O", "32e", 0.262, 0.262, 0.262]], "relaxed_in": "optB88-vdW", "starting_structure": "a measured one from the Crystallography Open Database", "before_relaxation": {"space_group": "Fd-3m", "origin_choice": 2, "cell": {"a": 8.391}, "sites": [["Li", "8a", 0.125, 0.125, 0.125], ["Ti", "16d", 0.5, 0.5, 0.5], ["O", "32e", 0.265, 0.265, 0.265]]}}, "values": {"volume_Å3_per_atom": 10.61, "density_g_per_cm3": 3.73, "formation_energy_eV_per_atom": -3.129, "band_gap_eV": 0.0, "magnetic_order": "none"}, "measured": ["Measured at an unlisted temperature: a = 8.391 Å (Deschanvres et al., Materials Research Bulletin, 1971; COD 1001100). The relaxed volume is 0.6% larger. In the measured cell, the relaxed fractional coordinates put every atom within 0.05 Å of its measured place."], "notes_on_the_results": {"notes": ["Relaxed LiTi₂O₄: space group Fd-3m, 14 atoms in the primitive cell, 10.61 Å³ per atom, 3.73 g/cm³", "Neighbours: Li has 4 O at 2.00 Å [LiO₄ tetrahedron]. Ti has 6 O at 2.01 Å [TiO₆ octahedron, angles 84 to 96°]. O has 1 Li at 2.00 Å and 3 Ti at 2.01 Å. The shortest Ti–Ti distance is 2.97 Å, Li–Ti 3.49 Å and Li–Li 3.64 Å.", "Formation energy: −3.129 eV per atom, from bcc Li (space group Im-3m), hcp Ti (space group P6_3/mmc) and O₂ molecules.", "Magnetism: no moments. No lower state came from starting with parallel or opposed spins.", "Band gap (optB88-vdW): none, so it is a metal. The density of states at the Fermi level, averaged over about 0.1 eV, is 0.45 per eV per atom."]}, "run_times": {"this_calculation": ["VASP, optB88-vdW single point, 6 runs (14 atoms): from 26 s (108 k-points, light settings) to 1.7 min (3×3×3 k-mesh, spin-polarised, light settings) on 16 vCPUs, summing to 7.2 min.", "VASP, optB88-vdW single point, 2 runs (28 atoms, 54 k-points, spin-polarised, light settings): 2.1 to 3.0 min each on 32 vCPUs (Intel Xeon).", "The learned potential PET-OMat, finite-difference Hessian to precondition DFT's relaxation (14 atoms): 8 s on 4 vCPUs (AMD EPYC).", "VASP, optB88-vdW relaxation (14 atoms, 5×5×5 k-mesh, 4 steps): 3.1 min on 16 vCPUs (AMD EPYC).", "VASP, optB88-vdW single point with band energies (14 atoms, 7×7×7 k-mesh, bands at 47 k-points): 1.9 min on 16 vCPUs (Intel Xeon).", "Together these used 6.0 vCPU-hours."]}}